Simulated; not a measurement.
{"material": "amorphous Ge₅Te₆₆Se₂₉", "family": "selector and phase-change alloys", "design": {"base": "Te", "second": "Se", "second_percent": 29, "third": "Ge", "third_percent": 5, "fourth": null, "fourth_percent": 0}, "nominal_atomic_percent": {"Ge": 5.0, "Se": 29.0, "Te": 66.0}, "method": "One cell of this glass, which learned potentials quenched from the melt and DFT then relaxed. One cell's values scatter about the glass's. The melts were cooled under a load, which was chosen to bring six trial glasses near their measured densities. So fast a quench leaves more disorder than a real glass has, and the composition may really crystallise or unmix. VASP then calculated the cells in r²SCAN+rVV10 at one k-point, without spin. A cell counts as relaxed if no force is over 0.15 eV/Å. A learned potential proposes how the ions follow a strain or a field, and directions in which it slides are pinned. That can leave one cell's modulus a fifth too high. The moduli are Voigt's averages, an upper bound. Neighbours are counted within 0.4 Å of the sum of their covalent radii but not across four-membered rings, and their means are over the atoms. The mean bond length averages each kind of bond's median. The formation energy is from the elements' crystals and molecules, whose runs had their own cutoff and k-meshes, with no correction. The electrons' responses are plain r²SCAN's. The spectrum is of independent electrons on a finer mesh, with the empty bands raised by HSE06's shift. Tauc's line is fitted where α is 100,000 to 400,000 per cm. The index is at 1550 nm, from that spectrum alone. The index leaves out the defects' absorption, below the Tauc gap or under 0.25 eV in r²SCAN. A nearly gapless cell's index can be a fifth from the others'.", "check_against_measurements": {"summary": "Against measurements on chalcogenide films and glasses, this method's mean error, and its root-mean-square error in a change, were: density 3% low and 4% (32 cases, and 1 with no value); Young's modulus 14% low and 20% (32 cases); index 7% high and 11% (18 cases); dielectric constant κ 4% high and 24% (8 cases, and 2 with no value); Tauc gap 22% low and 29% (27 cases). Over amorphous materials of all sorts, they were 1% high and 2% for 50 bond lengths, and 1% high and 13% for 53 coordination numbers. Between like materials the Tauc gap did no better than predicting no change. There were too few cases to judge dielectric constant κ. No formation energy or thermal conductivity was compared.", "properties": {"density": {"bar": "met", "least_change_taken_as_resolved": "10%"}, "Young's modulus": {"bar": "missed, with an error in a change of 20%, against a bar of 13% and 44% for predicting no change", "least_change_taken_as_resolved": "22%"}, "refractive index": {"bar": "missed, with an error in a change of 11%, against a bar of 3.5% and 22% for predicting no change", "least_change_taken_as_resolved": "13%"}, "mean bond length": {"bar": "missed, with an error in a change of 2.7% among films, against a bar of 2% and 22% for predicting no change", "least_change_taken_as_resolved": "4%"}, "mean coordination number": {"bar": "missed, with an error in a change of 13% (15% among films), against a bar of 10% and 69% for predicting no change", "least_change_taken_as_resolved": "17%"}}, "failed": {"Tauc gap, between like materials": "an error in a change of 29%, against a bar of 9% and 24% for predicting no change"}}, "atoms_in_the_cell": {"Ge": 5, "Se": 29, "Te": 66}, "density_g_per_cm3": 5.34, "youngs_modulus_gpa": 19.13, "mean_coordination": 2.24, "mean_bond_length_angstrom": 2.676, "formation_energy_ev_per_atom": 0.07, "bulk_modulus_gpa": 15.454, "shear_modulus_gpa": 7.393, "failures": [], "structure_from_the_learned_potential": {"cubic_cell_side_angstrom": 15.055, "positions_angstrom": {"Ge": [[3.491, 9.113, 12.912], [1.718, 0.578, 12.639], [10.14, 0.219, 4.357], [5.878, 10.026, 9.916], [2.59, 0.678, 0.635]], "Se": [[4.39, 9.5, 8.279], [6.85, 4.535, 5.438], [6.422, 12.396, 9.864], [15.043, 7.355, 6.258], [2.442, 7.177, 11.987], [12.65, 10.334, 5.954], [0.172, 14.641, 11.181], [11.103, 13.179, 4.69], [2.464, 4.773, 6.766], [14.263, 6.245, 9.436], [1.087, 2.069, 14.431], [4.799, 1.584, 0.994], [2.363, 11.045, 12.082], [7.903, 0.204, 3.621], [11.447, 1.595, 2.922], [7.221, 10.396, 14.816], [3.023, 4.131, 2.981], [1.695, 0.095, 2.747], [8.476, 10.239, 1.755], [4.529, 2.567, 12.902], [11.258, 5.284, 2.044], [10.199, 14.429, 10.046], [3.113, 1.851, 11.152], [5.305, 13.099, 6.008], [12.506, 0.32, 13.722], [13.152, 7.549, 3.366], [2.745, 13.996, 14.054], [10.241, 1.118, 6.632], [5.767, 9.211, 12.193]], "Te": [[14.724, 4.151, 4.413], [0.446, 8.656, 4.038], [4.891, 2.348, 3.389], [8.975, 14.981, 0.757], [13.795, 4.201, 12.966], [8.567, 5.685, 13.966], [14.033, 14.089, 7.659], [9.913, 5.631, 8.292], [11.295, 9.224, 3.946], [2.857, 11.926, 3.623], [12.122, 11.276, 9.654], [4.171, 2.852, 7.643], [2.127, 13.788, 7.867], [12.124, 4.865, 10.236], [3.114, 0.697, 6.177], [7.898, 6.223, 3.592], [0.316, 2.593, 8.449], [3.407, 9.122, 0.524], [6.892, 1.611, 12.569], [10.141, 2.802, 11.528], [11.808, 9.033, 7.997], [0.972, 4.672, 10.371], [12.404, 3.804, 5.881], [10.352, 12.071, 1.637], [10.101, 14.592, 13.258], [6.579, 10.907, 5.315], [1.757, 8.257, 7.907], [7.176, 14.765, 6.364], [5.4, 5.705, 9.188], [2.413, 5.538, 13.942], [11.5, 11.421, 14.255], [13.64, 9.816, 15.017], [5.932, 5.976, 14.65], [13.561, 6.868, 13.879], [11.64, 7.767, 11.753], [9.498, 11.986, 10.4], [4.817, 13.285, 11.641], [5.781, 7.337, 2.075], [14.311, 1.254, 5.962], [0.681, 11.175, 1.543], [6.305, 0.757, 8.986], [14.398, 3.217, 1.83], [13.761, 12.341, 3.13], [14.219, 0.367, 2.287], [9.109, 8.208, 12.711], [11.172, 6.4, 5.946], [0.482, 10.605, 8.68], [3.377, 9.318, 4.311], [6.966, 6.504, 7.095], [0.039, 10.189, 11.385], [9.56, 3.53, 2.867], [8.712, 10.397, 6.873], [11.304, 3.441, 13.982], [7.539, 4.513, 10.696], [8.244, 2.768, 8.63], [10.979, 13.794, 7.488], [12.897, 2.203, 9.67], [13.787, 13.296, 12.856], [3.525, 5.859, 4.736], [8.15, 2.721, 0.464], [8.228, 8.971, 9.316], [6.678, 14.024, 13.58], [0.723, 12.707, 5.399], [9.939, 7.561, 1.662], [0.864, 6.729, 0.795], [5.006, 11.425, 0.485]]}}, "structure_relaxed_by_dft": {"cubic_cell_side_angstrom": 15.102, "positions_angstrom": {"Ge": [[3.444, 9.108, 12.742], [1.589, 0.523, 12.687], [10.199, 0.291, 4.479], [6.272, 10.081, 10.068], [2.568, 0.767, 0.595]], "Se": [[4.684, 9.491, 8.419], [6.272, 4.573, 5.468], [6.446, 12.459, 9.901], [0.061, 7.67, 5.994], [2.103, 7.247, 12.036], [12.809, 10.34, 5.67], [15.083, 14.557, 11.352], [11.134, 13.292, 4.702], [2.557, 4.988, 6.876], [14.114, 6.227, 9.3], [0.98, 2.068, 14.449], [4.714, 1.794, 0.861], [2.351, 11.115, 12.081], [7.995, 0.329, 3.627], [11.445, 1.755, 3.07], [7.202, 10.505, 14.91], [3.151, 4.3, 3.041], [1.851, 0.092, 2.767], [8.305, 10.131, 1.851], [4.316, 2.689, 12.739], [11.287, 5.19, 2.261], [10.561, 14.504, 10.182], [2.919, 1.746, 11.084], [5.433, 13.189, 6.122], [12.59, 0.274, 14.055], [13.464, 7.101, 3.438], [2.707, 14.061, 14.113], [10.321, 1.163, 6.753], [5.805, 9.045, 12.171]], "Te": [[15.09, 4.202, 4.626], [1.578, 7.915, 3.877], [5.076, 2.575, 3.273], [8.957, 14.973, 0.974], [13.548, 4.22, 12.93], [8.725, 6.019, 13.842], [14.108, 14.119, 7.677], [9.972, 5.739, 8.175], [12.104, 9.228, 3.319], [2.855, 11.945, 3.527], [12.26, 11.275, 9.42], [4.251, 2.636, 7.752], [2.209, 13.754, 7.694], [11.985, 5.036, 10.405], [3.287, 0.691, 6.08], [7.756, 6.175, 3.812], [15.076, 2.026, 8.853], [3.466, 8.986, 0.285], [6.738, 1.78, 12.472], [9.925, 2.832, 11.658], [11.961, 8.953, 7.693], [0.816, 4.5, 9.866], [12.73, 3.956, 6.043], [10.143, 12.006, 1.954], [10.237, 14.575, 13.421], [6.754, 11.146, 5.235], [1.604, 8.07, 7.937], [7.297, 14.902, 6.561], [4.916, 5.582, 9.412], [2.407, 5.547, 13.889], [11.283, 11.808, 14.488], [13.266, 9.739, 0.132], [6.14, 5.832, 14.692], [13.54, 6.901, 13.911], [11.746, 8.022, 11.6], [9.678, 11.958, 10.293], [4.842, 13.238, 11.735], [5.912, 7.251, 1.995], [14.557, 1.288, 6.054], [0.425, 10.902, 1.37], [6.353, 0.866, 8.999], [14.66, 3.219, 2.03], [13.781, 12.201, 3.068], [14.422, 0.465, 2.555], [9.223, 8.569, 12.543], [11.359, 6.437, 5.828], [0.668, 10.674, 8.54], [3.694, 9.544, 4.658], [5.802, 7.374, 7.507], [0.04, 10.372, 11.201], [9.454, 3.431, 2.953], [8.877, 10.25, 6.701], [11.139, 3.37, 14.189], [7.328, 4.826, 10.549], [8.295, 3.108, 8.562], [11.08, 13.911, 7.631], [12.249, 2.12, 10.101], [13.863, 13.277, 13.247], [3.968, 5.889, 4.979], [8.228, 2.534, 0.349], [8.625, 9.094, 9.414], [6.673, 14.271, 13.514], [0.792, 12.686, 5.286], [9.978, 7.367, 1.837], [0.573, 6.396, 0.708], [4.876, 11.339, 0.458]]}}, "run_times": ["melt and quench on a learned NEP in LAMMPS, and an anneal on PET-MAD-S 1.6, 6 runs (100 atoms): 612 to 1,375 s each on 4 vCPUs (AMD EPYC, Intel Xeon).", "r²SCAN+rVV10 relaxation in VASP, 6 runs (100 atoms): 846 to 2,706 s each on 16 vCPUs (AMD EPYC, Intel Xeon).", "r²SCAN response to a field in VASP (100 atoms): 6,114 s on 16 vCPUs (AMD EPYC).", "r²SCAN+rVV10 force constants in VASP (100 atoms): 733 s on 16 vCPUs (AMD EPYC).", "r²SCAN+rVV10 elastic constants in VASP, 6 runs (100 atoms): 1,316 to 2,977 s each on 16 vCPUs (AMD EPYC, Intel Xeon).", "HSE06 levels in VASP, 4 runs (100 atoms): 194 to 229 s each on 16 vCPUs (AMD EPYC, Intel Xeon).", "r²SCAN optical spectrum in VASP, 4 runs (100 atoms): 864 to 1,712 s each on 16 vCPUs (AMD EPYC, Intel Xeon).", "r²SCAN response to a field in VASP, with no result, 3 runs: 76 to 128 s each on 16 vCPUs (AMD EPYC, Intel Xeon)."]}